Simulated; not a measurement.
{"formula": "La2Rh4PdSb3", "space_group": "P-4m2", "property": "Mössbauer parameters", "of": {"nucleus": "121Sb"}, "method": {"name": "r²SCAN", "program": "dft", "known_error": "In our tests its isomer shifts missed 16 measured ones by 0.5 mm/s on average, and its quadrupole couplings missed 83 measured ones of various elements, three of them Sb's, by 10% in the median."}, "notes": ["The parameters are for atoms at rest. Velocities are for the γ ray of 37.13 keV. The coupling is eQVzz, for the ground level's tabulated quadrupole moment Q of −543 mb (Stone, IAEA, INDC(NDS)-0833, 2021). A site's number counts its element's sites in the structure's order.", "The isomer shift is against InSb, from the density at the nucleus by a straight line that is fitted to the measured shifts of 16 sites. In our tests that line put InSb itself at +0.47 mm/s, and not at zero. How well it ranks similar crystals hasn't been tested.", "Spin–orbit coupling is left out, which can move the gradients at and beside Sb. In our tests it moved some heavy elements' by next to nothing, and Bi's in Bi₂Se₃ by over half."], "structure": {"cell": {"a": 4.325, "c": 11.203}, "sites": [["La", "2g", 0, 0.5, 0.2674], ["Rh", "1a", 0, 0, 0], ["Rh", "1b", 0.5, 0.5, 0], ["Rh", "2g", 0, 0.5, 0.642], ["Pd", "1c", 0.5, 0.5, 0.5], ["Sb", "1d", 0, 0, 0.5], ["Sb", "2g", 0, 0.5, 0.8687]], "relaxed_in": "r²SCAN", "starting_structure": "a calculated one from the Alexandria database"}, "values": {"sites": {"Sb1": {"isomer_shift_mm_per_s": 1.27, "quadrupole_coupling_mm_per_s": 2.5, "Vzz_1e21_V_per_m2": -5.7, "asymmetry": 0, "Vzz_axis": "along c"}, "Sb2": {"isomer_shift_mm_per_s": 2.14, "quadrupole_coupling_mm_per_s": 3.94, "Vzz_1e21_V_per_m2": -8.98, "asymmetry": 0.23, "Vzz_axis": "along c (towards a neighbouring Rh)"}}, "mean_isomer_shift_mm_per_s": 1.85}, "ground_state": {"method": "r²SCAN", "program": "dft", "energy_above_hull_meV_per_atom": 19, "magnetic_order": "none"}, "notes_on_the_results": {"notes": ["By Löwdin's projections, Sb1's valence shell holds 1.53 s and 3.47 p electrons, of which the p orbital along the axis of Vzz holds 1.15 electrons, and the two across it 1.16 each on average; Sb2's valence shell holds 1.49 s and 3.40 p electrons, of which the p orbital along the axis of Vzz holds 1.15 electrons, and the two across it 1.13 each on average. These counts move charge from anions to cations, so they compare only between sites with like neighbours, and to about 0.03 electron. In our tests an imbalance of under 0.2 electron followed the gradient poorly. In a few test crystals an s electron was worth about −19 mm/s of shift, and a p electron +1."]}, "run_times": {"this_property": ["r²SCAN single point with electric field gradients, 2 runs (10 atoms): 20 s (968 k-points) and 36 s (1,960 k-points) on 16 vCPUs (AMD EPYC).", "r²SCAN single point (10 atoms, 384 k-points): 45 s on 4 vCPUs (AMD EPYC).", "Together these used 18 vCPU-minutes."]}}